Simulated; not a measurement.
{"formula": "Y3IrGa3", "space_group": "C2/m", "property": "optical response and colour of a metal", "method": {"name": "r²SCAN", "program": "dft", "known_error": "In our tests on 21 metals, its reflectance near 633 nm missed the measured one by 4 percentage points in the median, but by 19 to 28 in copper, TiN and AuAl₂, and in an earlier test by 38 in VN."}, "notes": ["The spectrum is that of independent particles, without local fields or spin–orbit coupling. The free electrons' damping isn't calculated, but taken as 0.1 eV. The transitions between bands are smeared by 0.1 eV, and their lifetimes, which would smooth peaks and dips, are left out.", "A reflectance is a flat surface's at normal incidence, and the colour is that of its mirror reflection in daylight. They and ε are means over polarisations. The film is free-standing and has that mean ε, and the sunlight is AM1.5G. The sphere is far smaller than the wavelength, and a value for a range is a mean over photon energy.", "The lowest plasmon is taken as the first energy at which ε₁ rises through zero with an ε₂ under 2, or under 5 if that zero is sharp. The strongest peak of energy loss can lie far higher. Over 8 eV ε₁ often grazes zero, so the plasmon can be many eV wide, and another zero could have counted. Its energy hasn't been tested against measurement."], "structure": {"cell": {"a": 10.829, "b": 4.282, "c": 14.052, "beta": 109.67}, "sites": [["Y", "4i", 0.028, 0, 0.3825], ["Y", "4i", 0.1051, 0, 0.922], ["Y", "4i", 0.2373, 0, 0.238], ["Ir", "4i", 0.2537, 0, 0.6014], ["Ga", "4i", 0.3616, 0, 0.4625], ["Ga", "4i", 0.3923, 0, 0.9241], ["Ga", "4i", 0.4666, 0, 0.7658]], "relaxed_in": "r²SCAN", "starting_structure": "a calculated one from the Alexandria database"}, "values": {"unscreened_plasma_energy_of_free_electrons_eV": 2.34, "least_unscreened_plasma_energy_over_polarisations_eV": 1.71, "polarisation_of_plasmon_and_onset": "in the direction in which the crystal conducts best", "lowest_plasmon_eV": 13.99, "interband_onset_eV": null, "reflectance_percent": {"450 nm": 42, "550 nm": 45, "633 nm": 47, "650 nm": 47}, "permittivity_at_633_nm": {"ε1": 1.3, "ε2": 14}, "interband_ε2": {"0.5 eV": 45, "0.75 eV": 40, "1 eV": 29, "1.25 eV": 25, "1.5 eV": 22, "2 eV": 14, "3 eV": 11, "5 eV": 8.7}, "colour_CIELAB": {"L*": 73, "a*": -1, "b*": 3, "C*": 3}, "sunlight_absorbed_by_an_opaque_piece_percent": 49, "daylight_through_a_10_nm_film_percent": 31, "width_of_hyperbolic_range_eV": 0.0, "absorption_of_a_small_sphere_in_water_um2_per_um3": {"400 to 700 nm": 18, "700 to 1350 nm": 6.2}, "mean_interband_ε2_from_800_to_2500_nm": 32}, "ground_state": {"method": "r²SCAN", "program": "dft", "energy_above_hull_meV_per_atom": 12, "magnetic_order": "none"}, "notes_on_the_results": {"notes": ["The free electrons' plasma energy is 2.34 eV (3.0 along b, 2.1 nearly perpendicular to the bc plane and 1.7 at 4° from c). The plasmon is given for light polarised in the direction in which the crystal conducts best. That polarisation's ε₁ first rises through zero at 0.42 eV, but with an ε₂ of 69 that is too damped to count as a plasmon. The lowest zero that is sharp, or has little loss, is the plasmon at 13.99 eV.", "For light polarised in the direction in which the crystal conducts best, the ε₂ of the transitions between bands is already over 1 at 0.3 eV, the lowest energy that is looked at, so no onset is given. A clear window, in which it stays under 1 just above the plasmon, is looked for only where the plasmon lies under 5 eV.", "At 633 nm, depending on the polarisation, the reflectance runs from 44 to 49%, a contrast of 5 points.", "The absorption of a small sphere of it in water has no strong, clear peak between 0.5 and 5 eV, but rises to 48 μm² per μm³ by 5 eV. The sphere's plasmon needs ε₁ near −3.5 and a small ε₂.", "From 0.49 eV to 1.86 eV, ε₁ is negative for one polarisation and positive for another, and that is the widest of several such stretches. But to count as hyperbolic it has to be larger in size than ε₂ in both, and no such range is 0.05 eV wide. Within that stretch it comes nearest at 0.88 eV, where ε is −8.8 + 35i along b and 9.4 + 30i at 50° from a."]}, "run_times": {"this_property": ["r²SCAN single point with independent-particle optics (14 atoms, 225 k-points, 127 empty bands, k·p interpolation between the k-points): 11 min on 16 vCPUs (AMD EPYC)."]}}